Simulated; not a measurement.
{"formula": "BaAg2SiS4", "space_group": "I222", "property": "infrared spectrum", "method": {"name": "r²SCAN, from the harmonic vibrations at Γ and the Born charges", "program": "dft", "known_error": "In our tests of r²SCAN on 200 measured infrared and Raman lines of 41 crystals, half of the frequencies were within 1.6% and nine in ten within 7%, soft ones worst, but no intensity was compared with a measurement."}, "notes": ["By symmetry, the optical modes are 4A, seen in Raman spectra alone; and 5B1 + 6B2 + 6B3, seen in both Raman and infrared spectra.", "Only a few kinds of bond are examined in naming a mode's motion, so it may also stretch others.", "The lines are at their harmonic, transverse frequencies. Stability away from Γ wasn't calculated. Intensities are areas, averaged over directions and for a mole of the formula as it's written. A relative one has the largest as 100, and is null where symmetry forbids the line. Brackets give the direction of the field that is absorbed. Only the main shares of the kinetic energy are given.", "The remaining notes are on the crystal's structure and ground state.", "r²SCAN puts Cu's and Ag's filled d levels too high, so such a compound's gap is typically 0.6 to 1.1 eV too narrow, and can close."], "caution": "Some of these results are doubtful; see the notes after them.", "values": {"infrared_active_lines": 17, "strongest_line_cm-1": 501, "its_intensity_km_per_mol": 628, "total_intensity_km_per_mol": 2602, "highest_polar_longitudinal_frequency_cm-1": 536, "lines": [{"frequency_cm-1": 30, "symmetry": "A", "relative_intensity": null, "raman_active": true, "kinetic_energy": "Ag 100%"}, {"frequency_cm-1": 50, "symmetry": "B3 (∥ a)", "relative_intensity": 0, "raman_active": true, "kinetic_energy": "Ag 48%, Ba 41%"}, {"frequency_cm-1": 55, "symmetry": "B1 (∥ c)", "relative_intensity": 0, "raman_active": true, "kinetic_energy": "Ag 56%, Ba 31%"}, {"frequency_cm-1": 57, "symmetry": "B2 (∥ b)", "relative_intensity": 0, "raman_active": true, "kinetic_energy": "Ag 48%, Ba 36%, S 15%"}, {"frequency_cm-1": 62, "symmetry": "B3 (∥ a)", "relative_intensity": 2, "raman_active": true, "kinetic_energy": "Ag 71%"}, {"frequency_cm-1": 82, "symmetry": "B2 (∥ b)", "relative_intensity": 15, "raman_active": true, "kinetic_energy": "Ag 65%, S 21%"}, {"frequency_cm-1": 120, "symmetry": "B2 (∥ b)", "relative_intensity": 21, "raman_active": true, "kinetic_energy": "S 38%, Ag 27%, Ba 19%"}, {"frequency_cm-1": 123, "symmetry": "B1 (∥ c)", "relative_intensity": 31, "raman_active": true, "kinetic_energy": "S 47%, Ba 41%", "motion": "shifts SiS₄ groups"}, {"frequency_cm-1": 143, "symmetry": "B3 (∥ a)", "relative_intensity": 20, "raman_active": true, "kinetic_energy": "S 75%, Ba 18%"}, {"frequency_cm-1": 163, "symmetry": "B2 (∥ b)", "relative_intensity": 1, "raman_active": true, "kinetic_energy": "S 84%", "motion": "turns SiS₄ groups"}, {"frequency_cm-1": 191, "symmetry": "A", "relative_intensity": null, "raman_active": true, "kinetic_energy": "S 100%", "motion": "bends SiS₄ groups"}, {"frequency_cm-1": 196, "symmetry": "B3 (∥ a)", "relative_intensity": 3, "raman_active": true, "kinetic_energy": "S 52%, Ag 30%, Si 18%", "motion": "stretches Ag–S"}, {"frequency_cm-1": 222, "symmetry": "B1 (∥ c)", "relative_intensity": 0, "raman_active": true, "kinetic_energy": "S 99%", "motion": "turns SiS₄ groups"}, {"frequency_cm-1": 242, "symmetry": "A", "relative_intensity": null, "raman_active": true, "kinetic_energy": "S 100%", "motion": "bends SiS₄ groups"}, {"frequency_cm-1": 263, "symmetry": "B1 (∥ c)", "relative_intensity": 14, "raman_active": true, "kinetic_energy": "S 81%, Si 18%", "motion": "bends SiS₄ groups"}, {"frequency_cm-1": 274, "symmetry": "B3 (∥ a)", "relative_intensity": 19, "raman_active": true, "kinetic_energy": "S 85%", "motion": "bends SiS₄ groups"}, {"frequency_cm-1": 290, "symmetry": "B2 (∥ b)", "relative_intensity": 13, "raman_active": true, "kinetic_energy": "S 79%", "motion": "bends SiS₄ groups"}, {"frequency_cm-1": 392, "symmetry": "A", "relative_intensity": null, "raman_active": true, "kinetic_energy": "S 100%", "motion": "stretches Si–S symmetrically"}, {"frequency_cm-1": 491, "symmetry": "B1 (∥ c)", "relative_intensity": 90, "raman_active": true, "kinetic_energy": "Si 64%, S 36%", "motion": "stretches Si–S antisymmetrically"}, {"frequency_cm-1": 501, "symmetry": "B3 (∥ a)", "relative_intensity": 100, "raman_active": true, "kinetic_energy": "Si 60%, S 40%", "motion": "stretches Si–S antisymmetrically"}, {"frequency_cm-1": 510, "symmetry": "B2 (∥ b)", "relative_intensity": 83, "raman_active": true, "kinetic_energy": "Si 62%, S 38%", "motion": "stretches Si–S antisymmetrically"}]}, "structure": {"cell": {"a": 6.692, "b": 6.915, "c": 8.014}, "sites": [["Ag", "4i", 0, 0, 0.2962], ["Ba", "2b", 0.5, 0, 0], ["Si", "2d", 0, 0.5, 0], ["S", "8k", 0.1831, 0.3179, 0.151]], "relaxed_in": "r²SCAN", "starting_structure": "a calculated one, made by putting other elements into a structure from the Materials Project or the Crystallography Open Database and relaxing it with the learned potential PET-OMat"}, "ground_state": {"method": "r²SCAN", "program": "dft", "energy_above_hull_meV_per_atom": 0, "magnetic_order": "none"}, "notes_on_the_results": {"notes": ["The second strongest line, at 491 cm⁻¹, is 90% as strong as the strongest, so a small error could make them change places.", "The Born charges, as means over directions and each element's atoms, are 1.04 for Ag, 2.80 for Ba, 2.89 for Si and −1.94 for S. A line's dipole needn't follow from the mean Born charges, since their principal values run from 0.65 to 1.38 for Ag and from −2.71 to −1.41 for S."]}, "run_times": {"this_property": ["r²SCAN DFPT Γ-point phonons, permittivity and Born charges with their ground state (8 atoms, 96 k-points, further k-points of its own for the field's response): 18 s on 16 vCPUs (AMD EPYC 9R45)."]}}